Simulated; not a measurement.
{"formula": "Pb", "space_group": "Fm-3m", "property": "sound speeds, the Debye temperature, and rough estimates of the thermal conductivity", "method": {"name": "Christoffel's equation for sound, starting from the crystal as relaxed in vdW-DF-cx", "program": "VASP 6.6.1", "run_in": "vdW-DF-cx", "by_quantity": ["Debye temperature, longitudinal speed of sound, transverse speed of sound: vdW-DF-cx, from the elastic constants"], "in_general": "The elastic constants, from strained cells in the ground state's own method, give the speeds and the Debye temperature. Cahill's model gives the conductivity of a glass, and Slack's formula a rough one for the crystal, with no scattering calculated and the anharmonicity guessed from Poisson's ratio. In our test on 51 measured crystals, with r²SCAN's elastic constants, Slack's was typically off by a factor of 2.6, either way. The ground state's own program gives the stresses. Our own scripts fit the elastic constants to them, and apply the published formulas."}, "structure": {"cell": {"a": 4.942}, "sites": [["Pb", "4a", 0, 0, 0]], "relaxed_in": "vdW-DF-cx", "starting_structure": "a measured one from the Crystallography Open Database"}, "values": {"longitudinal_sound_speed_of_a_polycrystal_in_km/s": 2.38, "shear_sound_speed_of_a_polycrystal_in_km/s": 1.07, "Debye_mean_of_the_sound_speeds_in_km/s": 1.18, "highest_sound_speed_in_any_direction_in_km/s": 2.57, "lowest_sound_speed_in_any_direction_in_km/s": 0.75, "acoustic_impedance_of_a_polycrystal_in_MRayl": 27.2, "Debye_temperature_from_the_elastic_constants_in_K": 113, "least_lattice_thermal_conductivity_at_300_K_by_Cahill's_model_in_W/(m_K)": 0.26, "lattice_thermal_conductivity_at_300_K_by_Slack's_formula_in_W/(m_K)": null}, "notes_on_the_results": {"notes": ["Sound, from the elastic constants by VASP's vdW-DF-cx: in a polycrystal 2.38 km/s lengthwise and 1.07 in shear, from a bulk modulus of 47.4 GPa, a shear modulus of 13.1 GPa and a density of 11.40 g/cm³. Its acoustic impedance is 27.2 MRayl.", "The three waves' speeds in km/s are 2.21, 1.36 and 1.36 along a. Over all directions they range from 0.75 to 2.57.", "Debye temperature: 113 K, from a mean speed of 1.18 km/s, which is over the single crystal's directions and weights the slowest waves most.", "Cahill's model gives 0.26 W/(m K) at 300 K for the conductivity that its lattice would have as a glass, which is roughly the least that it could have.", "In vdW-DF-cx it is a metal, whose electrons carry and scatter heat, so Slack's estimate is left out."]}, "run_times": {"this_calculation": ["The learned potential PET-OMat, finite-difference Hessian to precondition DFT's relaxation, 2 runs (1 atom): 1 s each on 4 vCPUs (AMD EPYC).", "VASP, vdW-DF-cx relaxation in a fixed cell for the elastic constants, 2 runs (1 atom, 23×23×23 k-mesh, 1 step): 47 to 65 s each on 16 vCPUs (AMD EPYC).", "Together these used 30 vCPU-minutes."]}}